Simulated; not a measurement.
{"formula": "Zn2Ti3O8", "space_group": "P4_332", "property": "point defect", "of": {"defect": "F on O's site", "site": ["O", "24e", 0.1071, 0.1397, 0.3911]}, "method": {"name": "r²SCAN supercell at one k-point, searched from several starting structures in PBEsol, relaxed in VASP, given its energies by single points in our DFT code, corrected for its size, and set against HSE06's band edges", "program": "VASP 6.6.1 for the supercells' structures, with our DFT code for their energies, our DFT code for the band edges and the permittivity, and pydefect 0.10.1 for the correction", "known_error": "Twenty donors' levels were 0.15 eV from measured ones on average, but the seven deeper than 0.1 eV were 0.4 off and the worst 1.4; formation energies were 0.5 eV off for Schottky and Frenkel pairs, nearly all in halides, and a like calculation of neutral oxygen vacancies was 0.8 eV off. All those tests but the oxygen vacancies' had VASP's energies for the supercells, and not our DFT code's. The cells weren't relaxed again in our DFT code, which would usually change the energies only slightly. A capture's relaxation and emission peak are more sensitive to that."}, "notes": ["Only the nearest neighbours are listed, so longer bonds may be left out. In such a compound of Ti, HSE06's gap may be too wide as well as too narrow, and the levels' depths err with it. The edges' error also passes into the formation energies of charged states, and of those with a shallow or localised carrier.", "The remaining notes are on the crystal's structure and ground state.", "In a wide-gap oxide of Ti, V, Nb, Ta, Mo or W, the gap in r²SCAN is typically 0 to 15% below the measured edge of absorption, by our tests."], "caution": "Some of these results are doubtful; see the notes after them.", "structure": {"cell": {"a": 8.375}, "sites": [["Zn", "8c", 0.2565, 0.2565, 0.2565], ["Ti", "12d", 0.125, 0.3628, 0.8872], ["O", "8c", 0.3916, 0.3916, 0.3916], ["O", "24e", 0.1071, 0.1397, 0.3911]], "relaxed_in": "r²SCAN", "starting_structure": "a calculated one from the Open Quantum Materials Database"}, "values": {"host_band_gap_eV": 4.42, "stable_charges": [1, 0], "further_charges_may_be_stable": true, "transition_levels": [{"charges": "+1/0", "above_valence_band_eV": 3.88, "below_conduction_band_eV": 0.53, "kind": "electron localised at the defect"}], "formation_energy_with_fermi_level_at_valence_band_top_eV": {"+1": -3.36, "0": 0.52}, "formation_energy_with_fermi_level_in_mid_gap_eV": -1.15, "growth_for_these_energies": {"favours_the_defect": "most", "chemical_potentials_from_elements_at_0_K_eV": {"F": -3.89, "O": -3.38}, "in_equilibrium_with": ["elemental Zn", "solid TiO₂ from the Materials Project", "solid ZnF₂ from the Materials Project"]}, "unpaired_electrons": {"+1": 0, "0": 1}, "capture_of_a_carrier": {"charge_before": 0, "captures": "hole", "zero_phonon_line_eV": 3.88, "relaxation_energy_eV": 0.8, "mean_phonon_energy_meV": 74, "huang_rhys_factor": 10.8, "classical_barrier_to_nonradiative_capture_eV": 2.96, "emission_peak_if_radiative_eV": 3.08, "emission_width_at_300_K_eV": 0.61}}, "ground_state": {"method": "r²SCAN", "program": "our DFT code", "energy_above_hull_meV_per_atom": 0, "magnetic_order": "none"}, "notes_on_the_results": {"notes": ["Charges from +1 to −1 were calculated, in a supercell of 104 atoms whose images lie 11.8 Å apart. There, at one mean-value k-point, away from Γ, VASP relaxed eleven defect structures with PBEsol, and then, with r²SCAN, the best at each charge that the defect held. A relaxation stops, often at its first step in the second functional, once it is predicted to gain under 4 meV more in the first or 8 meV in the second, and that gain is counted. One that runs out of steps may have up to 50 meV left. The size correction (after Kumagai and Oba) uses a static permittivity of 23. Of two sites it is on the one that is lowest at a charge of +1, by 0.06 eV in PBEsol. Its other charges were started only there, and on another site its levels may differ.", "Aligned by the mean electrostatic potential, HSE06's valence-band top lies 0.75 eV below r²SCAN's, and its conduction-band bottom 0.56 eV above r²SCAN's, whose gap is 3.11 eV with the supercell's settings. Unless it is said below, a deep level stays put while those edges move, so its depth changes by that edge's shift.", "The formation energies and levels are from single points in our DFT code with r²SCAN, at the same k-point, on the structures that VASP relaxed: the perfect cell's and the defect's at a charge of +1, and also as the trapped electron distorts it. The elements' energies are our DFT code's too, as the chemical potentials are. The structures, the spins, the orbitals that decide which states count and the relaxation that follows a capture are VASP's. So are r²SCAN's own gap and band edges above, and the energy by which the perfect crystal traps a carrier, which therefore compares only roughly with the energies here.", "At the level (+1/0) the electron is localised on a single Ti (one with 1 F and 5 O neighbours). Its energy is taken from the orbital that it fills, in the distorted cell with that orbital empty, since r²SCAN would spread it out, and moves with the conduction-band bottom from r²SCAN to HSE06. It isn't known whether the defect can turn negative, since no starting structure put a second electron into the first one's distortion.", "At a charge of +1, it has 1 Zn at 2.07 Å and 2 Ti at 2.07 to 2.21 Å, where O had 2 Ti at 1.86 to 1.99 Å and 1 Zn at 1.95 Å. At a charge of 0 the defect has the localised electron. 78% of its orbital is on one Ti, with 6% on another Ti nearby. The first Ti's 5 bonds to O, of 1.84 to 2.06 Å, lengthen by between 0.03 and 0.14 Å, and its bond to F, of 2.07 Å, hardly changes.", "At a charge of 0 the defect can capture a hole from the valence-band top, which frees 3.88 eV. The atoms then move, by 1.5 amu^½ Å in mass-weighted distance, and give 0.80 eV to phonons, so the emission peaks at 3.08 eV. Of that relaxation, 0.28 eV is the correction for the cell's size, mostly for the ions' polarisation beyond it. The motion and its forces are only those within the cell. By the forces that set off that motion, the phonons' mean energy is 74 meV, and so the Huang–Rhys factor is 11. That makes the band 0.57 eV wide at half its height in the cold, and 0.61 eV at 300 K. The two states' parabolas cross 3.0 eV up, which is the classical barrier to capture without light. Any error in HSE06's gap passes into these energies. Stiff modes rule the phonons' mean energy, so the Huang–Rhys factor is a lower bound. The hole is taken from its band's edge, though by this method it first traps itself in this crystal, by 0.45 eV, which would lower the zero-phonon line by as much. In our tests in GaN, this method's emission peaks were 0.15 to 0.9 eV too low.", "At a charge of −1 the extra electrons spread widely from each of the search's usual starting structures that settled in PBEsol, whose conduction band lies too low. So four distorted starting structures were relaxed again at a k-point where that band lies 0.22 eV higher. None gave a settled structure with those electrons localised in the gap. A DX centre isn't ruled out.", "F₂ and O₂ are taken as no richer than at 1000 K and 1 bar, and all else is at 0 K. With the Fermi level less than 3.36 eV above the valence-band top its energy is below zero, so it would form until it had pushed the Fermi level back.", "The remaining notes are on the crystal's structure and ground state.", "Learned potentials relaxed some other structures of this formula and put them higher, and DFT didn't calculate them, so one may still be lower."]}, "run_times": {"this_property": ["Our DFT code, r²SCAN single point, 4 runs: from 46 s (52 atoms, 3×3×3 k-mesh) to 2.4 min (104 atoms, 1 k-point, charged cell) on 4 vCPUs (Intel Xeon), summing to 6.2 min.", "Our DFT code, HSE06 single point with band energies (52 atoms, 3×3×3 k-mesh, bands at 1 k-point): 3.3 min on 32 vCPUs (AMD EPYC).", "Our DFT code, r²SCAN single point with band energies (52 atoms, 32 k-points, bands at 4 k-points): 13 s on 16 vCPUs (AMD EPYC).", "Our DFT code, r²SCAN single point with band energies (52 atoms, 32 k-points, bands at 12 k-points): 43 s on 4 vCPUs (Intel Xeon).", "Our DFT code, r²SCAN DFPT Γ-point phonons, permittivity and Born charges with their ground state (52 atoms, 3×3×3 k-mesh, further k-points of its own for the field's response): 6.8 min on 4 vCPUs (AMD EPYC 9R45).", "pydefect, finite-size charge corrections, 17 runs: 2 to 4 s each on 4 vCPUs (AMD EPYC), summing to 45 s.", "Its runs, timed or not, include those on the perfect crystal, and any on an element, but not those behind its hull of competing phases."]}}